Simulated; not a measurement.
{"film": "amorphous In–Ga–Zn oxide (In:Ga:Zn = 1:2:1)", "defect": "an oxygen vacancy", "method": "Plane-wave PAW DFT in VASP 6.6.1, with the potentials In_d, Ga_d_GW, Zn, O and H, at 450 eV, in a periodic amorphous cell of about 72 metal atoms, made self-consistent at the one k-point (¼, ¼, ¼). Each run begins with a rough one in PBEsol, which in a charged cell gives a BRMIX warning, as it starts from neutral atoms. Every run is a single point at a structure that r²SCAN relaxed in our DFT code, in a cell that a learned potential had quenched. A defect's structure is a minimum from a search about one site. It needn't be the lowest there, nor its charge the stable one. The cell has one defect for about 100 O, and a uniform background cancels any charge. Its O are matched to the perfect film's by the least movement, which also names any vacant site, and a distance from the defect is from the nearest of that site and its H. The O K edge is the absorption of X-rays by one O's 1s electron, in the dipole approximation, as the mean of three polarisations. The cell is made self-consistent, without spin, with a whole 1s electron or half of one taken from that O and from the cell, in the meta-GGA r²SCAN or LAK. With that density held, the empty levels are found at four special k-points. A line's energy is its level, plus the cost in total energy of the whole hole in the same functional, plus one constant for each method, which puts crystalline ZnO's highest peak at 537.6 eV, the median of seven published spectra, which span 1.1 eV. Lines are Gaussians, 1 eV wide at half height, and there are no vibrations or excitations of a second electron. Everything is for 528 to 548 eV. The edge is where the cross-section first reaches 0.25 Mb, the mean energy is weighted by it, and a peak is a maximum that stands out by 3% of the highest. An initial-state shift is the depth of r²SCAN's 1s level with no hole, less the mean in the perfect cell. For that, the levels of the half of the atoms that lie furthest from the defect are aligned with the perfect cell's. The O is the hydroxyl's, or at a vacancy the one within 4 Å whose level the vacancy changes most, up or down. It's compared with the O at the same site of the perfect film. A film's spectrum would be the mean over all its O. In, Ga and Zn count as bonded to O within 2.65, 2.35 and 2.5 Å, and to H within 2.45, 2.2 and 2.25, and H to O within 1.3.", "film's_making": "The film is modelled by 8 cubic, periodic and stoichiometric cells of 171 atoms, with no surface and no hydrogen of their own. A learned potential cooled each from a melt, at 10 K/ps from 1,900 to 700 K, at no pressure. r²SCAN relaxed the cells to zero pressure, though a cube keeps a shear stress of about 1 GPa, and aged them: it put a vacancy (neutral, and +2) or a proton at each O, or a hydride beside each metal atom, relaxed, undid that and relaxed again, and kept any form that was over 0.04 eV lower with no O–O or metal–metal bond. A wider search can still find lower ones. A sputtered or ALD film isn't made so, and its structure may differ.", "known_errors": "At three sites in r²SCAN with a whole hole, a 3×3×3 mesh in place of the four k-points changed the cross-section by 1% on average, and moved the edge and peaks by at most 0.1 eV, though a faint peak can come or go. No larger cell was tried, and no second code has repeated a spectrum.", "lab_check": "Six measured peaks of crystalline β-Ga₂O₃, In₂O₃ and Mg(OH)₂ were compared with our nearest ones. On the scale that we had fixed beforehand, from the highest peaks of ZnO and MgO, r²SCAN's with a whole hole were 1.0 eV off on average, or 30% of the peaks' spacing, which misses our bar of 15%. That matched different peaks of MgO, so after seeing the spectra we set the scale here on ZnO alone. On it the miss is 0.5 eV (15%) with a whole hole in either functional, which is no fresh test. Half a hole does as well on the oxides, but gives no separate first peak in the hydroxide. The heights weren't checked, and we found no measured spectrum of a film like these or of a defect.", "series": "O K edges: oxygen vacancies in amorphous In–Ga–Zn oxide (In:Ga:Zn = 1:2:1)", "cell": {"name": "cell 7, site 159", "atoms_with_no_defect": "In18 Ga36 Zn18 O99", "side_Å": 12.81, "film's_density_g/cm³": 5.66}, "charge": "0", "metals_about_the_vacant_site_in_the_perfect_film": "Ga2Zn", "atoms_within_4_Å_of_the_defect_or_described_below,_by_their_numbers_in_this_cell,_xyz_in_Å": "the vacant site: 0.00 0.00 0.00; Ga 45: -1.29 -0.30 -0.81; Ga 30: 0.55 1.23 -1.30; Zn 56: 0.21 -1.97 1.75; O 132: -0.58 -0.40 2.65; O 106: -0.78 -1.82 -1.94; O 122: -2.73 -0.14 0.47; O 141: 2.04 -1.43 -1.30; O 83: -0.42 2.72 -0.69; O 121: 2.28 1.60 -0.86; Ga 33: -0.12 2.74 1.14; Ga 40: -2.16 0.40 2.13; O 115: -1.21 -2.83 0.57; O 125: 1.57 2.24 1.75; O 117: -2.32 0.30 -2.28; O 161: 0.64 0.83 -3.23; O 156: -1.65 2.20 2.05; Zn 55: 1.17 -1.25 -3.00; In 15: 3.50 -0.05 -0.79; Ga 20: -0.65 -3.44 -1.06; O 77: 1.75 -3.07 1.05", "O": "atom 115", "is": "the most changed O within 4 Å", "neighbours_(and_how_many_O_each_metal_has)": "Ga at 1.82 Å (4 O), Ga at 1.88 Å (4 O), Zn at 2.03 Å (5 O)", "from_the_defect_Å": 3.13, "in_the_perfect_film": "Ga at 1.86 Å (4 O), Ga at 1.93 Å (4 O), Ga at 2.14 Å (5 O), Zn at 2.24 Å (6 O)", "moved_from_there_Å": 0.29, "initial-state_shift_in_r²SCAN_eV": 0.14, "of_which_the_change_from_the_perfect_film_eV": -0.45, "absorption_in_the_perfect_film": {"cross-section_in_Mb_at_every_0.5_eV_from_528_eV": {"r²SCAN, whole hole": "0.00 0.00 0.00 0.00 0.00 0.00 0.00 0.03 0.11 0.20 0.36 0.67 1.12 1.42 1.30 1.02 0.79 0.63 0.62 0.79 0.90 0.83 0.76 0.75 0.76 0.67 0.55 0.47 0.46 0.45 0.41 0.37 0.31 0.25 0.24 0.27 0.30 0.29 0.29 0.31 0.32", "r²SCAN, half a hole": "0.00 0.00 0.00 0.00 0.00 0.00 0.01 0.04 0.09 0.18 0.31 0.53 0.88 1.26 1.42 1.22 0.90 0.69 0.74 0.98 1.06 1.01 0.96 1.01 1.03 0.87 0.72 0.67 0.64 0.59 0.57 0.48 0.36 0.30 0.30 0.33 0.33 0.32 0.34 0.36 0.39", "LAK, whole hole": "0.00 0.00 0.00 0.00 0.00 0.00 0.01 0.04 0.12 0.21 0.37 0.68 1.12 1.37 1.23 0.95 0.75 0.63 0.63 0.79 0.88 0.78 0.71 0.71 0.72 0.65 0.53 0.46 0.45 0.44 0.40 0.36 0.30 0.25 0.24 0.27 0.29 0.28 0.28 0.30 0.32"}, "peaks_in_eV_(and_Mb)": {"r²SCAN, whole hole": "534.6 (1.43), 538.0 (0.90)", "r²SCAN, half a hole": "534.9 (1.42), 537.9 (1.06), 539.8 (1.05)", "LAK, whole hole": "534.5 (1.37), 537.9 (0.88)"}, "edge_eV": {"r²SCAN, whole hole": 532.7, "r²SCAN, half a hole": 532.79, "LAK, whole hole": 532.67}, "mean_energy_eV": {"r²SCAN, whole hole": 538.52, "r²SCAN, half a hole": 538.91, "LAK, whole hole": 538.51}}, "absorption_with_the_defect": {"cross-section_in_Mb_at_every_0.5_eV_from_528_eV": {"r²SCAN, whole hole": "0.00 0.00 0.00 0.00 0.00 0.00 0.01 0.04 0.12 0.33 0.64 0.84 0.90 0.89 0.86 0.87 0.78 0.67 0.74 0.89 0.92 0.87 0.81 0.74 0.68 0.61 0.60 0.57 0.48 0.41 0.36 0.30 0.27 0.27 0.30 0.32 0.33 0.33 0.34 0.33 0.33", "r²SCAN, half a hole": "0.00 0.00 0.00 0.00 0.00 0.01 0.02 0.06 0.16 0.34 0.53 0.67 0.75 0.80 0.89 0.95 0.83 0.75 0.87 0.99 1.02 1.05 1.01 0.98 0.91 0.87 0.86 0.76 0.65 0.55 0.45 0.36 0.33 0.34 0.37 0.38 0.38 0.39 0.39 0.37 0.39", "LAK, whole hole": "0.00 0.00 0.00 0.00 0.00 0.00 0.01 0.05 0.13 0.36 0.65 0.81 0.85 0.84 0.83 0.84 0.76 0.69 0.74 0.87 0.89 0.84 0.77 0.70 0.66 0.60 0.58 0.55 0.47 0.40 0.35 0.30 0.27 0.27 0.29 0.30 0.32 0.33 0.33 0.32 0.33"}, "peaks_in_eV_(and_Mb)": {"r²SCAN, whole hole": "534.0 (0.90), 537.8 (0.93)", "r²SCAN, half a hole": "535.4 (0.95), 538.4 (1.05)", "LAK, whole hole": "534.0 (0.85), 537.8 (0.90)"}, "edge_eV": {"r²SCAN, whole hole": 532.36, "r²SCAN, half a hole": 532.26, "LAK, whole hole": 532.3}, "mean_energy_eV": {"r²SCAN, whole hole": 538.67, "r²SCAN, half a hole": 539.06, "LAK, whole hole": 538.66}}, "change_from_the_perfect_film_eV": {"edge": {"r²SCAN, whole hole": -0.34, "r²SCAN, half a hole": -0.53, "LAK, whole hole": -0.37}, "mean energy": {"r²SCAN, whole hole": 0.15, "r²SCAN, half a hole": 0.15, "LAK, whole hole": 0.15}}, "run_times": ["r²SCAN ground state, with core levels and field gradients, in VASP, 2 runs (170 to 171 atoms): 662 to 826 s each on 16 vCPUs (AMD EPYC).", "r²SCAN single point with a core hole, and its absorption at that density, in VASP, 2 runs (170 to 171 atoms): 1,494 to 3,442 s each on 16 vCPUs (AMD EPYC).", "r²SCAN single point with half a core hole, and its absorption at that density, in VASP, 2 runs (170 to 171 atoms): 1,598 to 2,906 s each on 16 vCPUs (AMD EPYC).", "LAK single point with a core hole, and its absorption at that density, in VASP, 2 runs (170 to 171 atoms): 2,290 to 3,185 s each on 16 vCPUs (AMD EPYC, Intel Xeon).", "LAK ground state, with core levels and field gradients, in VASP, 2 runs (170 to 171 atoms): 570 to 872 s each on 16 vCPUs (AMD EPYC)."]}